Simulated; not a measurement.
{"formula": "La2Mg4RhAg", "space_group": "Amm2", "property": "phonon-limited electrical resistivity", "method": {"name": "Harmonic phonons and their coupling to the electrons by linear response in r²SCAN, without spin–orbit coupling, and then the Boltzmann equation, whose result our own script scales to the converged plasma energy", "program": "dft", "known_error": "In our tests it gave 0.35 to 1.6 times the measured resistivities of 37 compounds, and typically 0.85 times."}, "notes": ["The mesh of phonons stands for a supercell 13 Å wide. The electrons' smearing of 0.4 eV, with which the phonons were calculated, can hide a weak charge-density wave. For the sums over the Fermi surface, the phonons and their coupling were interpolated onto a much denser mesh.", "The resistivity that is given without an axis is the inverse of the conductivity's mean over directions, the mean free path is a mean too, and the plasma energy a root mean square.", "In our tests on 20 superconductors, λ in r²SCAN was typically 1.5 times the value inferred from experiment."], "caution": "Some of these results are doubtful; see the notes after them.", "structure": {"cell": {"a": 8.195, "b": 4.533, "c": 10.453}, "sites": [["La", "2a", 0, 0, 0], ["La", "2b", 0.5, 0, 0.108], ["Mg", "4c", 0.1879, 0, 0.7046], ["Mg", "4c", 0.2937, 0, 0.3929], ["Rh", "2a", 0, 0, 0.248], ["Ag", "2b", 0.5, 0, 0.8212]], "relaxed_in": "r²SCAN", "starting_structure": "a calculated one from the Open Quantum Materials Database"}, "values": {"resistivity_300K_microohm_cm": 48, "resistivity_by_axis_300K_microohm_cm": {"a": 54, "b": 30, "c": 95}, "resistivity_rise_300K_percent_per_K": 0.35, "resistivity_77K_microohm_cm": 9.5, "resistivity_of_8nm_wire_along_best_of_three_axes_300K_microohm_cm": 42, "current_weighted_mean_free_path_300K_nm": 5.1, "drude_lifetime_300K_fs": 11, "electronic_thermal_conductivity_by_wiedemann_franz_300K_W_per_m_K": 15, "plasma_energy_eV": 3.0, "plasma_energy_by_axis_eV": {"a": 2.8, "b": 3.9, "c": 2.0}, "root_mean_square_fermi_speed_1e6_m_per_s": 0.4, "states_of_both_spins_at_fermi_level_per_eV_per_atom": 0.52, "electron_phonon_coupling_lambda": 0.36, "transport_electron_phonon_coupling": 0.37, "phonon_energy_below_which_half_of_the_transport_coupling_lies_meV": 9.1, "phonon_energy_below_which_half_of_the_resistivity_at_77K_lies_meV": 8.2}, "ground_state": {"method": "r²SCAN", "program": "dft", "energy_above_hull_meV_per_atom": 0, "magnetic_order": "none"}, "notes_on_the_results": {"notes": ["In μΩ cm, the resistivity is 1207 times the transport coupling, λ_tr, over the square of the plasma energy in eV, times 0.98 for how fully 300 K excites the phonons, and times 0.99 for the rest: the current favours the states that scatter least, and the bands change within kT of the Fermi level. The rise with temperature and the value at 77 K are by Ziman's formula, which at 77 K lay 10 to 80% above the full Boltzmann equation in our tests.", "The wire is a square one along b, the best of three directions at right angles, whose walls scatter every electron diffusely. Wires in other directions may differ: in our two tests on cubic metals, they gave up to 7% more in NiAl, and about twice as much in ReO₃.", "The mean free path isn't scaled to the converged plasma energy, and its convergence with the mesh for the Fermi surface wasn't checked. With an eighth of the points on the mesh for the Fermi surface, the resistivity comes out 1% lower, and the wire's differs by 1%. The full mesh's density of states is within 3% of the converged one. The phonons' own mesh wasn't refined. At q = (0, 0.5, 0.5), q = (0.5, 0, 0) and q = (0.5, 0, 1) in the reciprocal axes of the cell that is given, where a distortion would double the primitive cell, the phonons are merely interpolated, so an instability there could be missed."]}, "run_times": {"this_property": ["r²SCAN single point, 2 runs (8 atoms): 11 s (75 k-points) and 39 s (480 k-points) on 4 vCPUs (Intel Xeon).", "r²SCAN relaxation (8 atoms, 240 k-points, 4 steps): 10 s on 16 vCPUs (Intel Xeon).", "r²SCAN DFPT electron–phonon coupling with its ground state, Boltzmann resistivity and Eliashberg equations (8 atoms, 324 k-points, 12-point q-mesh, 2,592-point fine k- and q-mesh): 58 min on 60 vCPUs (Intel Xeon).", "Together these used 58 vCPU-hours."]}}